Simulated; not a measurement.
{"formula": "Sr3Ca5Mn4Fe4O24", "space_group": "Cm", "property": "electric field gradients and quadrupole couplings", "method": {"name": "r²SCAN+U (U = 1.7 eV on Mn and 2.5 eV on Fe)", "program": "dft", "known_error": "In our tests on 74 crystals, none a known magnet or with a U, 83 quadrupole couplings lay typically 10% from the measured ones, but small ones can be far off, and in four salts with nearly degenerate d orbitals Fe's Mössbauer splittings were mostly 1.6 to 3 times too large."}, "notes": ["The gradients are for atoms at rest. Vzz is the tensor's principal value of largest size. A coupling is the size of eQVzz/h, for the isotope's tabulated quadrupole moment Q (Stone, IAEA, INDC(NDS)-0833, 2021). A site's number counts its element's sites in the structure's order.", "The gradients are those of the magnetic state, whose order, uneven filling of the orbitals or slight distortion can give a site a gradient or an asymmetry that the structure's symmetry forbids. Where it makes a site's atoms differ, the largest is given. An NQR line leaves out the hyperfine field of that order, which would split it.", "The remaining notes are on the crystal's structure and ground state.", "r²SCAN+U can choose the wrong magnetic order, or give one to a crystal that really has none."], "caution": "Some of these results are doubtful; see the notes after them.", "values": {"sites": {"Sr1": {"Vzz_1e21_V_per_m2": -2.09, "asymmetry": 0.41, "isotope": "87Sr", "quadrupole_coupling_size_MHz": 15.4, "highest_NQR_line_MHz": 2.53}, "Sr2": {"Vzz_1e21_V_per_m2": -2.55, "asymmetry": 0.97, "isotope": "87Sr", "quadrupole_coupling_size_MHz": 18.8, "highest_NQR_line_MHz": 2.88}, "Ca1": {"Vzz_1e21_V_per_m2": -1.72, "asymmetry": 0.26, "isotope": "43Ca", "quadrupole_coupling_size_MHz": 1.69, "highest_NQR_line_MHz": 0.361}, "Ca2": {"Vzz_1e21_V_per_m2": -1.06, "asymmetry": 0.78, "isotope": "43Ca", "quadrupole_coupling_size_MHz": 1.05, "highest_NQR_line_MHz": 0.21}, "Ca3": {"Vzz_1e21_V_per_m2": -1.46, "asymmetry": 0.13, "isotope": "43Ca", "quadrupole_coupling_size_MHz": 1.44, "highest_NQR_line_MHz": 0.307}, "Ca4": {"Vzz_1e21_V_per_m2": -1.62, "asymmetry": 0.26, "isotope": "43Ca", "quadrupole_coupling_size_MHz": 1.6, "highest_NQR_line_MHz": 0.341}, "Mn1": {"Vzz_1e21_V_per_m2": -0.21, "asymmetry": 0.23, "Vzz_axis": "towards a neighbouring O", "isotope": "55Mn", "quadrupole_coupling_size_MHz": 1.69, "highest_NQR_line_MHz": 0.501}, "Mn2": {"Vzz_1e21_V_per_m2": 1.86, "asymmetry": 0.05, "Vzz_axis": "towards a neighbouring O", "isotope": "55Mn", "quadrupole_coupling_size_MHz": 14.8, "highest_NQR_line_MHz": 4.45}, "Mn3": {"Vzz_1e21_V_per_m2": 2.26, "asymmetry": 0.11, "Vzz_axis": "towards a neighbouring O", "isotope": "55Mn", "quadrupole_coupling_size_MHz": 18.0, "highest_NQR_line_MHz": 5.39}, "Fe1": {"Vzz_1e21_V_per_m2": 1.1, "asymmetry": 0.73}, "Fe2": {"Vzz_1e21_V_per_m2": 0.67, "asymmetry": 0.93}, "Fe3": {"Vzz_1e21_V_per_m2": 1.55, "asymmetry": 0.13}, "O1": {"Vzz_1e21_V_per_m2": 11.0, "asymmetry": 0.06, "isotope": "17O", "quadrupole_coupling_size_MHz": 6.78, "highest_NQR_line_MHz": 2.03}, "O2": {"Vzz_1e21_V_per_m2": 10.7, "asymmetry": 0.12, "isotope": "17O", "quadrupole_coupling_size_MHz": 6.6, "highest_NQR_line_MHz": 1.97}, "O3": {"Vzz_1e21_V_per_m2": 12.7, "asymmetry": 0.03, "isotope": "17O", "quadrupole_coupling_size_MHz": 7.87, "highest_NQR_line_MHz": 2.36}, "O4": {"Vzz_1e21_V_per_m2": 12.9, "asymmetry": 0.03, "isotope": "17O", "quadrupole_coupling_size_MHz": 8.02, "highest_NQR_line_MHz": 2.4}, "O5": {"Vzz_1e21_V_per_m2": 11.9, "asymmetry": 0.11, "isotope": "17O", "quadrupole_coupling_size_MHz": 7.35, "highest_NQR_line_MHz": 2.2}, "O6": {"Vzz_1e21_V_per_m2": 11.5, "asymmetry": 0.03, "isotope": "17O", "quadrupole_coupling_size_MHz": 7.1, "highest_NQR_line_MHz": 2.13}, "O7": {"Vzz_1e21_V_per_m2": 13.6, "asymmetry": 0.05, "isotope": "17O", "quadrupole_coupling_size_MHz": 8.43, "highest_NQR_line_MHz": 2.53}, "O8": {"Vzz_1e21_V_per_m2": 12.1, "asymmetry": 0.06, "isotope": "17O", "quadrupole_coupling_size_MHz": 7.48, "highest_NQR_line_MHz": 2.24}, "O9": {"Vzz_1e21_V_per_m2": 12.8, "asymmetry": 0.04, "isotope": "17O", "quadrupole_coupling_size_MHz": 7.95, "highest_NQR_line_MHz": 2.38}, "O10": {"Vzz_1e21_V_per_m2": 11.7, "asymmetry": 0.04, "isotope": "17O", "quadrupole_coupling_size_MHz": 7.25, "highest_NQR_line_MHz": 2.17}, "O11": {"Vzz_1e21_V_per_m2": 11.1, "asymmetry": 0.1, "isotope": "17O", "quadrupole_coupling_size_MHz": 6.86, "highest_NQR_line_MHz": 2.05}, "O12": {"Vzz_1e21_V_per_m2": 11.4, "asymmetry": 0.11, "isotope": "17O", "quadrupole_coupling_size_MHz": 7.07, "highest_NQR_line_MHz": 2.12}, "O13": {"Vzz_1e21_V_per_m2": 11.7, "asymmetry": 0.09, "isotope": "17O", "quadrupole_coupling_size_MHz": 7.23, "highest_NQR_line_MHz": 2.16}, "O14": {"Vzz_1e21_V_per_m2": 11.7, "asymmetry": 0.07, "isotope": "17O", "quadrupole_coupling_size_MHz": 7.23, "highest_NQR_line_MHz": 2.17}}}, "structure": {"cell": {"a": 10.78, "b": 10.68, "c": 7.532, "beta": 89.98}, "sites": [["Sr", "2a", 0, 0, 0], ["Sr", "4b", 0.2477, 0.2497, 0.0001], ["Ca", "2a", -0.0022, 0, 0.4985], ["Ca", "2a", 0.5039, 0, 0.002], ["Ca", "2a", 0.4967, 0, 0.4981], ["Ca", "4b", 0.2507, 0.2473, 0.4981], ["Mn", "2a", 0.2497, 0, 0.253], ["Mn", "2a", 0.2499, 0, 0.7464], ["Mn", "4b", 0.4992, 0.2492, 0.253], ["Fe", "2a", 0.7475, 0, 0.2531], ["Fe", "2a", 0.7469, 0, 0.7465], ["Fe", "4b", 0.4991, 0.2491, 0.7464], ["O", "2a", 0.2164, 0, 0.4986], ["O", "2a", 0.2817, 0, -0.0001], ["O", "2a", 0.7713, 0, 0.9959], ["O", "2a", 0.7163, 0, 0.5029], ["O", "4b", 0.1196, 0.3774, 0.2234], ["O", "4b", 0.1248, 0.125, 0.226], ["O", "4b", 0.1212, 0.3792, 0.7767], ["O", "4b", 0.1246, 0.1245, 0.7718], ["O", "4b", 0.3713, 0.3755, 0.7144], ["O", "4b", 0.3728, 0.1248, 0.7102], ["O", "4b", 0.3732, 0.1249, 0.2879], ["O", "4b", 0.3737, 0.3738, 0.2841], ["O", "4b", 0.5317, 0.2497, 0.4982], ["O", "4b", 0.4765, 0.2467, 0.0004]], "relaxed_in": "r²SCAN+U (U = 1.7 eV on Mn and 2.5 eV on Fe)", "starting_structure": "a calculated one from the Materials Project"}, "ground_state": {"method": "r²SCAN+U", "program": "dft", "energy_above_hull_meV_per_atom": 33, "magnetic_order": "ferrimagnetic"}, "notes_on_the_results": {"notes": ["By Löwdin's projections, Mn1's d orbitals hold 4.98 electrons, and dxy + dx²−y² − (dxz + dyz)/2 − dz² is 0.00, with z along the axis of Vzz; Mn2's d orbitals hold 4.99 electrons, and dxy + dx²−y² − (dxz + dyz)/2 − dz² is +0.05, with z along the axis of Vzz; Mn3's d orbitals hold 4.99 electrons, and dxy + dx²−y² − (dxz + dyz)/2 − dz² is +0.05, with z along the axis of Vzz. These counts move charge from anions to cations, so they compare only between sites with like neighbours, and to about 0.03 electron. A positive imbalance makes Vzz more positive, but uneven p orbitals, which aren't counted, often outweigh it.", "At Sr1, Sr2, Ca1, Ca2, Ca3, Ca4, Fe1, Fe2, Fe3, O1, O2, O3, O4, O5, O6, O7, O8, O9, O10, O11, O12, O13 and O14, a coarser mesh of k-points may change the gradient by up to a quarter, or by 0.04 × 10²¹ V/m² where it is small.", "Where the asymmetry is near 1, Vzz's sign and axis say little.", "The remaining notes are on the crystal's structure and ground state.", "The electrons with a U may settle in several states, and this is the lowest that a search found in this cell.", "The crystal comes out as a metal with its U, which suits insulators: a U favours moments, and an order of charges or orbitals that would open a gap can be missed."]}, "run_times": {"this_property": ["r²SCAN+U single point with electric field gradients, 2 runs (40 atoms, spin-polarised): 4.5 min (128 k-points) and 10 min (250 k-points) on 16 vCPUs (Intel Xeon).", "r²SCAN+U single point (40 atoms, 200 k-points, spin-polarised): 3.5 min on 16 vCPUs (AMD EPYC).", "Together these used 4.9 vCPU-hours."]}}